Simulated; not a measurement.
{"formula": "Na2CrTi2S6", "space_group": "C2/m", "property": "refractive index and optical absorption", "method": {"name": "r²SCAN by independent particles, moved to HSE06's gap, without excitons, local fields, phonons or spin–orbit coupling", "program": "dft", "known_error": "We have no test on magnets, and in our tests on 54 other crystals with direct gaps over 1.2 eV, it missed the refractive index measured below the gap by 3% on average."}, "notes": ["HSE06 can open a false gap in a magnetic chalcogenide, pnictide or intermetallic compound of V, Cr, Fe, Co or Ni that is really a metal, or make a real gap far too wide: in one of our tests three times the measured one.", "The onsets share the error of HSE06's gap. In our tests on 44 magnetic insulators of 3d metals, HSE06 missed the measured gap, mostly an edge of absorption, by 0.7 eV on average, and was usually too wide.", "Coordinates of k are in the reciprocal axes of the conventional cell.", "The remaining notes are on the crystal's structure and ground state.", "r²SCAN can choose the wrong magnetic order, or give one to a crystal that really has none."], "caution": "Some of these results are doubtful; see the notes after them.", "values": {"refractive_index_at_long_wavelengths": 2.82, "electronic_permittivity": 7.93, "refractive_index_at_589_nm": 2.66, "refractive_index_at_589_nm_by_polarisation": {"along b": 2.58, "nearly perpendicular to the ab plane": 2.5, "at 5° from a": 3.27}, "birefringence_at_long_wavelengths": 0.715, "birefringence_at_589_nm": 0.773, "abbe_number": null, "onset_of_direct_absorption_at_1_per_μm_eV": 1.43, "onset_above_band_gap_eV": 0.26, "onset_of_direct_absorption_at_10_per_μm_eV": 1.69, "direct_absorption_at_589_nm_per_μm": 14, "efficiency_of_an_ideal_solar_cell_0.5_μm_thick_by_direct_absorption_percent": 25.5}, "structure": {"cell": {"a": 6.067, "b": 10.551, "c": 6.993, "beta": 106.03}, "sites": [["Na", "4g", 0, 0.1722, 0], ["Cr", "2c", 0, 0, 0.5], ["Ti", "4h", 0, 0.3447, 0.5], ["S", "4i", 0.2568, 0, 0.286], ["S", "8j", 0.2285, 0.1653, 0.6998]], "relaxed_in": "r²SCAN", "starting_structure": "a calculated one from the Alexandria database"}, "ground_state": {"method": "r²SCAN", "program": "dft", "energy_above_hull_meV_per_atom": 8, "magnetic_order": "ferromagnetic"}, "notes_on_the_results": {"notes": ["Every transition is moved up by 0.87 eV, which makes the least direct gap 1.39 eV, as in HSE06. The band gap in HSE06 is 1.17 eV, and without a phonon or the flip of a spin nothing is absorbed between the two.", "The transition across r²SCAN's least direct gap, at the zone-boundary point k = (0.5, 0.5, 0), is forbidden or nearly so: its Kane energy 2|p|²/m is under 0.01 eV. The first transition at that point whose mean Kane energy is 1 eV or more lies 2.19 eV higher.", "Some polarisation reaches 1 per μm at 1.41 eV, and at 1.77 eV all of them do, a spread of 0.36 eV. The first polarisation lies at 7° from a and the last at 3° from c, 69° apart.", "Up to 8 eV, the mean ε₂, smoothed by 0.1 eV, has peaks of 4.7 at 1.9 eV, 4.9 at 2.7 eV, 7.2 at 3.6 eV and 9.5 at 5.3 eV.", "Light of 589 nm lies above the direct gap, so the index there is the real part of a complex one, which we haven't tested and which can change fast with the wavelength. The mean index rises by 0.0173 from 656 to 486 nm, for an Abbe number of 95.4, which doesn't count, since the crystal absorbs at or near those wavelengths.", "Sunlight (AM1.5G) offers 41.5 mA/cm² above the band gap of 1.17 eV, of which a film 500 nm thick on a mirror, with no reflection at its front, absorbs 31.9 by direct transitions. With only the radiative loss of a perfect absorber with that gap, a film's efficiency would be 25.5%. That is as uncertain as the absorption near the edge.", "The shift exceeds the gap that it corrects, so the strength of the absorption near the edge is uncertain. Where that absorption is strong, the index is uncertain too, even at long wavelengths. In a magnet one shift for all transitions is crude, and those within an ion's own shell, which colour many such crystals, are missing.", "The remaining notes are on the crystal's structure and ground state.", "Calculated moments can open a gap as narrow as this crystal's in one that is really a metal, as r²SCAN's do in TaSe₂, though a real gap may also be wider."]}, "run_times": {"this_property": ["HSE06 single point with band energies (11 atoms, 36 k-points, bands at 5 k-points, spin-polarised): 16 s on 16 vCPUs (AMD EPYC).", "r²SCAN single point with independent-particle optics (11 atoms, 8×8×8 k-mesh, 106 bands, k·p interpolation between the k-points, spin-polarised): 1.9 min on 16 vCPUs (Intel Xeon).", "r²SCAN single point with independent-particle optics (11 atoms, 8×8×8 k-mesh, 1 k-point for the optics, 31 empty bands, spin-polarised): 47 s on 16 vCPUs (AMD EPYC).", "Together these used 46 vCPU-minutes."]}}